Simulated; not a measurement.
{"formula": "La2RhPd3Ga4", "space_group": "P-4m2", "property": "relaxed structure and formation energy", "method": {"name": "r²SCAN", "program": "dft", "known_error": "On alloys and other crystals with few anions or none in our tests, it missed measured formation enthalpies by 0.05 eV per atom and volumes by 1.5% on average. Its competing phases and elements may have used any of our builds. Put on one zero, their energies agreed within 0.13 meV per atom in nine of ten, but about one magnetic run in fifty ended in another state."}, "notes": ["A learned potential took the relaxation's first steps, and DFT finished it. No distortion of lower symmetry was looked for, except any that an order of spins or orbitals brings, so the crystal may be unstable against one.", "The hull is built from a list of measured and predicted phases of these elements, in the same method. Most of those were relaxed by a learned potential and then loosely by DFT, which in a few left the potential's cell as it was.", "In our tests the cohesive energies of 22 transition metals missed by 0.4 eV per atom on average, and a compound carries its elements' errors in proportion.", "The states at the Fermi level are averaged over about 0.1 eV.", "A label such as Pd1 counts that element's sites, in the structure's order.", "Our list of phases has no other structure of this formula, so none was compared."], "values": {"formation_energy_eV_per_atom": -0.874, "energy_above_hull_meV_per_atom": 9, "cohesive_energy_eV_per_atom": 4.57, "band_gap_eV": 0.0, "states_at_fermi_level_per_eV_per_atom": 0.65, "unenhanced_sommerfeld_coefficient_mJ_per_K2_per_mol_of_atoms": 1.54, "density_g_per_cm3": 8.42, "volume_Å3_per_atom": 19.31, "magnetic_order": "none", "dimensions_of_bonding": 3, "is_polar": false, "nearest_neighbours_Å": {"Pd–Ga": 2.51, "Rh–Ga": 2.51, "La–Pd": 3.3}, "neighbours": {"La": "6 Pd (4 at 3.30 and 2 at 3.36 Å), 8 Ga (4 at 3.33 and 4 at 3.37 Å) and 2 Rh at 3.36 Å", "Rh": "4 Ga at 2.51 Å, 4 Pd at 3.07 Å and 4 La at 3.36 Å [distorted cuboctahedron]", "Pd1": "4 Ga at 2.51 Å, 4 Rh at 3.07 Å and 4 La at 3.36 Å [distorted cuboctahedron]", "Pd2": "5 Ga (1 at 2.52 and 4 at 2.55 Å) and 4 La at 3.30 Å", "Ga1 and Ga2": "4 Pd at 2.55 Å, 4 Ga at 3.07 Å and 4 La at 3.37 Å", "Ga3": "2 Rh at 2.51 Å, 3 Pd (2 at 2.51 and 1 at 2.52 Å) and 4 La at 3.33 Å"}, "lowest_mixture_of_other_formulas": [{"formula": "LaPd2Ga2", "space_group": "P4/nmm", "share_of_atoms": 0.5, "formation_energy_eV_per_atom": -0.87, "structure_is_from": "the Materials Project"}, {"formula": "LaRhPdGa2", "space_group": "P4/nmm", "share_of_atoms": 0.5, "formation_energy_eV_per_atom": -0.897, "structure_is_from": "OQMD"}], "energy_above_that_mixture_meV_per_atom": 9}, "structure": {"cell": {"a": 4.336, "c": 10.274}, "sites": [["La", "2g", 0, 0.5, 0.2495], ["Rh", "1a", 0, 0, 0], ["Pd", "1b", 0.5, 0.5, 0], ["Pd", "2g", 0, 0.5, 0.631], ["Ga", "1c", 0.5, 0.5, 0.5], ["Ga", "1d", 0, 0, 0.5], ["Ga", "2g", 0, 0.5, 0.8764]], "relaxed_in": "r²SCAN", "before_relaxation": {"source": "a calculated one from the Alexandria database", "space_group": "P-4m2", "cell": {"a": 4.388, "c": 10.23}, "sites": [["La", "2g", 0, 0.5, 0.2488], ["Rh", "1a", 0, 0, 0], ["Pd", "1b", 0.5, 0.5, 0], ["Pd", "2g", 0, 0.5, 0.63], ["Ga", "1c", 0.5, 0.5, 0.5], ["Ga", "1d", 0, 0, 0.5], ["Ga", "2g", 0, 0.5, 0.8763]]}}, "notes_on_the_results": {"notes": ["The formation energy is relative to double hcp La, fcc Rh, fcc Pd (ferromagnetic in r²SCAN, unlike the real metal; the moments lower that metal by about 10 meV per Pd atom) and α-Ga.", "No lower state came from starting with parallel spins. The first, coarse run had moments, which died in the relaxation."]}, "run_times": {"relaxation_and_ground_state": ["The learned potential PET-MAD, first guess at the structure, which DFT may not use (10 atoms): 11 s on 4 vCPUs (AMD EPYC).", "r²SCAN single point, 5 runs (10 atoms): from 12 s (192 k-points, light settings) to 33 s (486 k-points) on 4 vCPUs (AMD EPYC), summing to 1.8 min.", "r²SCAN relaxation, 3 runs (10 atoms): from 17 s (196 k-points, spin-polarised, 6 steps) to 23 s (486 k-points, 5 steps) on 16 vCPUs (AMD EPYC), summing to 63 s.", "r²SCAN single point with band energies (10 atoms, 256 k-points, bands at 126 k-points): 15 s on 16 vCPUs (AMD EPYC).", "Together these used 29 vCPU-minutes."]}}